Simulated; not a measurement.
{"formula": "AgCu5F12", "space_group": "P-1", "property": "refractive index and optical absorption", "method": {"name": "r²SCAN by independent particles, moved to HSE06's gap, without excitons, local fields, phonons or spin–orbit coupling", "program": "dft", "known_error": "We have no test on magnets, and in our tests on 54 other crystals with direct gaps over 1.2 eV, it missed the refractive index measured below the gap by 3% on average."}, "notes": ["HSE06 can hold up moments and open a false gap in a compound of more than divalent copper that is really a metal.", "The onsets share the error of HSE06's gap. In our tests on 44 magnetic insulators of 3d metals, HSE06 missed the measured gap, mostly an edge of absorption, by 0.7 eV on average, and was usually too wide.", "The remaining notes are on the crystal's structure and ground state.", "r²SCAN can choose the wrong magnetic order, or give one to a crystal that really has none."], "caution": "Some of these results are doubtful; see the notes after them.", "structure": {"cell": {"a": 4.666, "b": 4.593, "c": 10.212, "alpha": 89.31, "beta": 82.09, "gamma": 89.38}, "sites": [["Ag", "1a", 0, 0, 0], ["Cu", "1h", 0.5, 0.5, 0.5], ["Cu", "2i", 0.0032, 0.9994, 0.6602], ["Cu", "2i", 0.4917, 0.4976, 0.1773], ["F", "2i", 0.2143, 0.802, 0.5132], ["F", "2i", 0.2147, 0.8025, 0.1951], ["F", "2i", 0.2185, 0.7919, 0.8289], ["F", "2i", 0.282, 0.3014, 0.3259], ["F", "2i", 0.2882, 0.299, 0.6468], ["F", "2i", 0.3112, 0.3227, 0.9783]], "relaxed_in": "r²SCAN", "starting_structure": "a guess, made by putting other elements into another crystal's structure, and relaxing or resizing it with learned potentials"}, "values": {"refractive_index_at_long_wavelengths": 1.76, "electronic_permittivity": 3.1, "refractive_index_at_589_nm": 1.86, "refractive_index_at_589_nm_by_polarisation": {"at 33° from c": 1.7, "at 38° from b": 1.89, "at 43° from a": 1.98}, "birefringence_at_long_wavelengths": 0.217, "birefringence_at_589_nm": 0.28, "abbe_number": 6.5, "onset_of_direct_absorption_at_1_per_μm_eV": 2.79, "onset_above_band_gap_eV": 0.05, "onset_of_direct_absorption_at_10_per_μm_eV": 2.82, "direct_absorption_at_589_nm_per_μm": 0, "efficiency_of_an_ideal_solar_cell_0.5_μm_thick_by_direct_absorption_percent": 7.1}, "ground_state": {"method": "r²SCAN", "program": "dft", "energy_above_hull_meV_per_atom": 8, "magnetic_order": "antiferromagnetic"}, "notes_on_the_results": {"notes": ["Every transition is moved up by 2.21 eV, which makes the least direct gap 2.79 eV, as in HSE06. The band gap in HSE06 is 2.74 eV, and without phonons nothing is absorbed between the two.", "The transition across r²SCAN's least direct gap is weak: its Kane energy 2|p|²/m is 0.02 eV, as a mean over polarisations. No transition at that point up to 3.0 eV higher has a mean Kane energy of 1 eV. But absorption is strong just above that gap, so the transition across the least direct gap doesn't describe the edge.", "Up to 10 eV, the mean ε₂, smoothed, has 6 peaks, of which the lowest in energy and the most prominent are 1.2 at 2.9 eV, 2.8 at 4.5 eV, 1.9 at 5.2 eV and 1.5 at 8.2 eV.", "Sunlight (AM1.5G) offers 3.6 mA/cm² above the band gap of 2.74 eV, of which a film 500 nm thick on a mirror, with no reflection at its front, absorbs 3.2. With only the radiative loss of a perfect absorber with that gap, a film's efficiency would be 7.1%. That is as uncertain as the absorption near the edge.", "The shift exceeds the gap that it corrects, so the strength of the absorption near the edge is uncertain. Where that absorption is strong, the index is uncertain too, even at long wavelengths. In a magnet one shift for all transitions is crude, and those within an ion's own shell, which colour many such crystals, are missing.", "The remaining notes are on the crystal's structure and ground state.", "Without a U, the gap in r²SCAN of a compound with moments on an open d shell can be several times too narrow."]}, "run_times": {"this_property": ["HSE06 single point with band energies (36 atoms, 20 k-points, bands at 7 k-points, spin-polarised): 91 s on 32 vCPUs (AMD EPYC).", "r²SCAN single point with independent-particle optics, 2 runs (36 atoms, 96 k-points, spin-polarised): 1.8 min (1 k-point for the optics, 45 empty bands) and 1.9 h (98 empty bands) on 16 vCPUs.", "Together these used 31 vCPU-hours."]}}